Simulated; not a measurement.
{"formula": "YCuGa", "space_group": "Pnma", "property": "orbital make-up of the electronic states", "method": {"name": "r²SCAN, with Löwdin's projections of the states", "program": "our DFT code", "known_error": "In our tests on 61 crystals, our DFT code and VASP agreed within 0.05 eV on a centre and 1 point on a share nine times in ten, but another choice of orbitals often changes a share by 10 to 60% of itself, and typically moves a centre by 0.1 eV, or by 0.3 for an early metal's d and 0.7 for a metal's p."}, "notes": ["Our DFT code projects the states on free atoms' orbitals, made orthogonal by Löwdin's method, and our own script averages over energy, so counts and shares are approximate.", "A shell's centre is the mean energy of the middle 80% of its filled states, over all its element's atoms, and its marks are the means around their 10% and 90% points. Its count includes its share of the bonds, so a formally empty shell has one too.", "Energies are from the Fermi level, and states are counted down to −12 eV, or −17 for Y 4d, Ga 4s and Ga 4p. A shell may have gaps between its marks, so its centre is a mean and needn't be a level. Weight in a distant band can pull a mark far out, and the centre too.", "Densities of states are of both spins, and are converged to about 5%, except beside narrow peaks and in dips. Those at the Fermi level are averaged over about 0.1 eV, so beside a steep edge they take in its tail.", "The rest of the states lies in shells that aren't named, such as most elements' outer s, or in no orbital, as between the atoms. Most metals' empty p shells aren't projected on, so their neighbours' counts and shares take in part of that weight.", "The d shell of Y is wide enough to take in part of the neighbours' states, so its weight in the filled states and at the Fermi level can be too high."], "structure": {"cell": {"a": 7.035, "b": 4.332, "c": 7.403}, "sites": [["Y", "4c", 0.0057, 0.25, 0.2144], ["Cu", "4c", 0.2974, 0.25, 0.9173], ["Ga", "4c", 0.2004, 0.25, 0.5862]], "relaxed_in": "r²SCAN", "starting_structure": "a calculated one from the Alexandria database"}, "values": {"filled_shells": {"Y 4d": {"electrons_per_atom": 2.1, "centre_eV": -2.29, "lower_mark_eV": -6.2, "upper_mark_eV": -0.3}, "Cu 3d": {"electrons_per_atom": 9.7, "centre_eV": -3.21, "lower_mark_eV": -3.7, "upper_mark_eV": -2.6}, "Ga 4s": {"electrons_per_atom": 1.2, "centre_eV": -6.46, "lower_mark_eV": -8.0, "upper_mark_eV": -2.4}, "Ga 4p": {"electrons_per_atom": 2.7, "centre_eV": -2.08, "lower_mark_eV": -4.7, "upper_mark_eV": -0.4}}, "states_at_the_fermi_level_per_eV_per_atom": 0.51, "mean_states_per_eV_per_atom_in_ranges_from_the_fermi_level": {"−1.5 to 0 eV": 0.62, "−0.3 to 0 eV": 0.59, "0 to 0.3 eV": 0.43, "0 to 1.5 eV": 0.47}, "shares_at_the_fermi_level_percent": {"Y 4d": 48, "Ga 4p": 36, "Cu 3d": 8, "Ga 4s": 1, "the rest": 6}, "states_at_the_fermi_level_per_eV_per_atom_of_its_element": {"Y 4d": 0.73, "Cu 3d": 0.13, "Ga 4s": 0.021, "Ga 4p": 0.55}}, "ground_state": {"method": "r²SCAN", "program": "our DFT code", "energy_above_hull_meV_per_atom": 0, "magnetic_order": "none"}, "notes_on_the_results": {"notes": ["Within 1.5 eV of the Fermi level the density of states, per eV and atom and averaged over about 0.1 eV, is highest (0.75) at −0.70 eV. It stays above half of that from −1.58 to +1.28 eV, which reaches beyond those 1.5 eV. Within 1.5 eV of the Fermi level it is lowest (0.30) at the upper end of that range."]}, "run_times": {"this_property": ["Our DFT code, r²SCAN single point with density of states (12 atoms, 200 k-points, 1,350-point k-mesh for the density of states): 30 s on 16 vCPUs (AMD EPYC)."]}}